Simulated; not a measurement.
{"what": "Modifying a surface, as before an etch: added HCl, on GaN(0001), with OH on three in four of the top Ga atoms and H₂O on the rest", "coverage": "6 HCl molecules in the cell, which is 5.7 per nm², or 1/2 for each (1×1) cell of the unreconstructed face", "series": "The coverage changes, through 1, 2, 4, 6 and 8 in the cell.", "method": "Plane-wave PAW DFT in our DFT code, with a smooth cutoff centred on 570 eV, a Γ-centred 2×2 mesh, a dipole correction, and Gaussian smearing of 0.02 eV, extrapolated to zero. Slabs and gases were relaxed in r²SCAN+rVV10. RPBE, rev-vdW-DF2 and HSE06 are single points on the r²SCAN+rVV10 structures and lattice, and of those only rev-vdW-DF2 has dispersion. The cell keeps the untreated lattice, so a modified layer can be strained. Energies have no zero-point, thermal or spin–orbit terms, and none is a barrier. Each slab's energy had a search for lower electronic states, spin-polarised ones included (a lighter one in HSE06). Each gas is the lowest of a few shapes, in each functional's own lowest spin, which needn't be the measured ground state.", "starting_surface": "Ga₄₈H₂₄N₄₈O₁₂, over 104.9 Å². The slab was cut from the bulk crystal, with 4 bilayers, and H on three in four of the back's N atoms, which fills its bands. The lowest 2 bilayers and those H are held. The top's arrangement is the lowest in DFT of several that annealing with the learned potential PET-MAD-S proposed. The slab is undoped, so the field of the crystal's spontaneous polarisation isn't screened by carriers.", "search": "Basin hopping with short anneals, on the learned potentials PET-MAD-XS and PET-MAD-S (1.6), which have no spin, tried 13,255 structures, with the added atoms on the surface, in its bonds and beneath it. From the lowest, 400 more were tried on another learned potential. The lowest structures at a neighbouring coverage (after a further search) and with other added elements were also tried here, first on a learned potential. The structure shown was missed by this coverage's own search, and found by a further search from a neighbouring coverage's lowest. The surface's own atoms could move, but none was added or lost. A structure didn't count if a molecule had come off (but for a hydride that hydrogen bonds hold), if two like added atoms had bonded, if one lay among the held atoms, or if it stood over 6 Å above the starting top. DFT calculated 24 of them and relaxed 18, with PET-MAD-S choosing the optimiser's steps. The lowest in this cell needn't be the real surface's form, nor one that it can reach.", "known_errors": "This surface's values haven't been checked against measurements. On elemental metals, r²SCAN+rVV10 overbound 14 measured adatoms by a mean 12% of their bonds (0.41 eV), and RPBE erred by 5%. Against nine measured enthalpies of reactions among main-group gases, the bare electronic energies were off by a mean 2% (0.16 eV) in r²SCAN+rVV10, 8% in RPBE, 5% in rev-vdW-DF2 and 2% in HSE06. Against four of tungsten's fluorides, which also lack spin–orbit coupling, r²SCAN+rVV10 overbound by a mean 7% (0.9 eV). Removal energies haven't been checked against measurements, and aren't etch rates. They can jump by several eV between coverages, with how well the hole heals. Of about 1,600 whose remaining atoms another calculation also reached, a fifth were over 10% lower with the rest in its lowest known form. RPBE's removal energies can be far below the others'. In one test each on Si, TiN and HfO₂, relaxing the slabs in RPBE at its own volume raised them by 1, 5 and 19% (up to 0.65 eV), which closed under a fifth of that difference. A second search, twice as hard and from another seed, ended over 0.05 eV a cell above or below the first in 3 of 78 plain overlayers, and in 33 of 76 rebuilt layers. Those 33 differed by a median 3% of the mean reaction energy (0.04 eV), and four by over 10%. On the same structures and one k-point, VASP differed from our DFT code by a mean 0.7% in both 173 reaction energies (0.01 eV) and 100 removal energies (0.03 eV). Lower structures can still have been missed. A rebuilt layer's shift of levels depends on the structure that its search ended in, which all the methods share. In 76 such layers a second search moved it by a mean 22% (0.24 eV) in r²SCAN+rVV10, and by up to 2 eV, with a change of sign. It moved 78 plain overlayers' shifts by a mean 4%, and seven of those by 0.05 to 0.5 eV.", "lowest_structure_in_r²SCAN+rVV10": "Back bonds broken in the cell: 7. Added atoms that lie beneath a neighbour, other than H on N, O or a halogen: 0. Atoms other than H, N, O, S and halogens that lie over 1.2 Å from the starting places that they best match: 2 Ga (up to 4.8 Å; 2 lifted by over 1.5 Å, and at most 3.0). Still whole: 0 of the 6 HCl. New bonds to the starting surface's terminal groups aren't counted, though those can take part. Formed, and still on the surface: 1 NH₃ (1 bonded to an atom of the surface).", "reaction_energies_eV (negative is downhill)": [{"reaction": "HCl(g) → HCl(surface, split or whole)", "mean_from_the_starting_surface": {"r²SCAN+rVV10": -1.47, "RPBE": -0.88, "rev-vdW-DF2": -1.28, "HSE06": -1.23}, "methods_on_its_sign": "they agree", "mean_from_4_to_6_in_the_cell": {"r²SCAN+rVV10": -1.06, "RPBE": -0.3, "rev-vdW-DF2": -0.86, "HSE06": -0.7}}], "taking_off_an_atom": {"about": "The energy to take one atom of the surface into the gas, alone or with ligands from within 5 Å. PET-MAD-S ranked up to 12 unlike atoms that have enough within that reach, mostly with only their own and the nearest others, and DFT relaxed what the easiest of those left behind. That had no further search, so each value is an upper bound on its reaction's energy in this cell. A lone atom was taken from a modified site. Bonds and moves are net changes, since a like atom can drop into the hole. Only these products were tried.", "from_this_surface": [{"leaves_as": "GaCl₃(g)", "its_unpaired_electrons_in_r²SCAN+rVV10": 0, "energy_eV": {"RPBE": 1.36, "rev-vdW-DF2": 3.2, "HSE06": 2.77}, "methods_on_the_sign": "they agree", "bonds_cut": {"Ga–O": 4, "Ga–Cl": 1}, "net_bonds_gained_by_the_rest": {"Ga–O": 1}, "its_ligands": "It had 2 of its 3 ligands, and took 1 from other atoms.", "atoms_tried": 2, "largest_move_of_the_rest_Å": 1.77}, {"leaves_as": "NH₃(g)", "its_unpaired_electrons_in_r²SCAN+rVV10": 0, "energy_eV": {"RPBE": 0.91, "rev-vdW-DF2": 1.43, "HSE06": 1.27}, "methods_on_the_sign": "they agree", "bonds_cut": {"Ga–N": 1}, "its_ligands": "It had 3 of its 3 ligands already.", "atoms_tried": 1, "largest_move_of_the_rest_Å": 0.89}]}, "the_modified_layer": {"about": "All in r²SCAN+rVV10, as means over each group. For the surface's own atoms, two numbers are the values before and after the modification. Bonds are judged by distance. A back bond joins two of the starting surface's atoms, other than H and terminal groups, and counts as broken once it's 25% longer or another atom has gone into it. ICOHP (more negative for a stronger covalent bond, and not a bond energy) and the bond order ICOBI come from our DFT code's own, still provisional projection, and compare only between bonds of the same elements. Bader's charges are left out where their basins are in doubt. Löwdin's depend on the projection, and show only trends. The starting surface already has atoms like the added ones, so which count as added, here and in the structure, goes only by matching their places, and differs from the net change. That also counts any contact that has only slipped across our limit for a bond, with hardly a move.", "added_atoms": [{"atoms": "5 Cl, bonded to 1 Ga", "height_over_those_Å": 1.69, "Bader_charge_e": -0.64, "Löwdin_charge_e": -0.31, "Cl–Ga": {"length_Å": 2.218, "range_Å": [2.16, 2.28], "ICOHP_eV": -6.32, "ICOBI": 0.77}}, {"atoms": "1 Cl, held by hydrogen bonds alone", "Bader_charge_e": -0.74, "Löwdin_charge_e": -0.56}, {"atoms": "6 H, bonded to 1 N", "height_over_those_Å": 0.23, "Bader_charge_e": 0.42, "Löwdin_charge_e": 0.32, "H–N": {"length_Å": 1.023, "ICOHP_eV": -9.08, "ICOBI": 0.83}}], "net_change_in_the_count_of_H_atoms, by_their_bonds_to_atoms_other_than_H": {"H on N": 7, "H on O": -1}, "lowest_and_highest_added_atom_over_the_starting_top_Å": [-2.68, 2.23], "mean_distance_to_the_nearest_like_added_atom_Å": {"H": 1.77, "Cl": 3.5}, "the_surface's_atoms": [{"atoms": "2 Ga, bonded to 1 Cl of the added atoms", "rise_Å": -0.01, "Bader_charge_e": [1.74, 1.7], "change_of_Löwdin_charge_e": -0.12, "back_bonds_an_atom": {"before": 3.0, "kept": 2.5, "broken": 0.5}, "kept_back_bonds": {"to": "N", "length_Å": [1.947, 1.951], "ICOHP_eV": [-5.61, -5.46], "ICOBI": [0.65, 0.645]}}, {"atoms": "1 lifted Ga, bonded to 1 Cl of the added atoms", "rise_Å": 3.03, "Bader_charge_e": [1.74, 1.96], "change_of_Löwdin_charge_e": 0.07, "back_bonds_an_atom": {"before": 3.0, "kept": 1.0, "broken": 2.0}, "kept_back_bonds": {"to": "N", "length_Å": [1.945, 2.02], "ICOHP_eV": [-5.64, -4.57], "ICOBI": [0.657, 0.511]}}, {"atoms": "1 lifted Ga, bonded to 2 Cl of the added atoms", "rise_Å": 3.04, "Bader_charge_e": [1.74, 1.94], "change_of_Löwdin_charge_e": 0.0, "back_bonds_an_atom": {"before": 3.0, "kept": 0.0, "broken": 3.0}}, {"atoms": "4 N, bonded to 1 H of the added atoms", "rise_Å": -0.02, "Bader_charge_e": [-1.66, -1.5], "change_of_Löwdin_charge_e": 0.04, "back_bonds_an_atom": {"before": 4.0, "kept": 3.0, "broken": 1.0}, "kept_back_bonds": {"to": "Ga", "length_Å": [1.937, 1.94], "ICOHP_eV": [-5.79, -5.64], "ICOBI": [0.674, 0.644]}}, {"atoms": "1 lifted N, bonded to 2 H of the added atoms", "rise_Å": 4.72, "Bader_charge_e": [-1.66, -1.2], "change_of_Löwdin_charge_e": 0.16, "back_bonds_an_atom": {"before": 4.0, "kept": 1.0, "broken": 3.0}, "kept_back_bonds": {"to": "Ga", "length_Å": [1.945, 2.02], "ICOHP_eV": [-5.64, -4.57], "ICOBI": [0.657, 0.511]}}], "broken_back_bonds_in_the_cell": 7, "held_by_hydrogen_bonds_alone": {"H₂O": 1, "Cl⁻": 1}}, "levels_eV": {"about": "The edges are the highest filled and lowest empty levels on the mesh, from the vacuum over the top face. The whole slab's are often states of its untreated back, so the upper half's take only levels with a third or more of their weight above about the starting slab's middle, and can jump by 1 eV or more as a level crosses that share. They are a thin slab's, which may be surface states, and aren't the bulk's ionisation energy or electron affinity.", "edges": {"r²SCAN+rVV10": {"before": {"whole_slab": [-6.54, -3.9], "upper_half": [-6.54, -3.06]}, "after": {"whole_slab": [-7.61, -5.27], "upper_half": [-7.61, -4.36]}}, "HSE06": {"before": {"whole_slab": [-7.14, -3.73], "upper_half": [-7.14, -2.93]}, "after": {"whole_slab": [-8.25, -5.12], "upper_half": [-8.25, -4.25]}}}, "rise_of_the_vacuum_level_over_the_held_atoms'_potential": {"RPBE": 1.38, "rev-vdW-DF2": 1.31, "HSE06": 1.42}}, "other_structures": {"others_that_r²SCAN+rVV10_relaxed_to_within_0.01_to_0.2_eV_a_cell": 3, "some_with_other_sites_or_bonds (which needn't be the next lowest)": [{"r²SCAN+rVV10_energy_above_this_one_eV_a_cell": 0.28, "added_atoms": "6 Cl bonded to 1 Ga; 4 H bonded to 1 N; 2 H bonded to 1 O. Broken bonds of the surface's own: 7."}, {"r²SCAN+rVV10_energy_above_this_one_eV_a_cell": 2.98, "added_atoms": "6 H bonded to 1 O; 4 Cl bonded to 1 Ga; 2 Cl held by hydrogen bonds alone. Broken bonds of the surface's own: 0."}]}, "structure": {"about": "Relaxed in r²SCAN+rVV10, in Cartesian Å, and without its 57 deepest atoms.", "cell": [[11.006, 0.0, 0.0], [-5.503, 9.531, 0.0], [0.0, 0.0, 31.0]], "added": ["H 4.64 0.45 15.96", "Cl 7.90 2.13 15.94", "Cl 5.69 6.15 15.73", "Cl 2.77 7.93 15.70", "Cl 2.60 1.45 15.40", "H -0.31 8.96 14.80", "Cl -0.77 1.49 13.56", "Cl -1.17 4.98 13.53", "H 0.07 7.87 11.15", "H -1.52 8.78 11.15", "H 6.96 5.45 11.06", "H -4.03 7.29 11.05"], "others": ["H 0.65 9.28 16.12", "H 5.44 3.86 15.80", "H 2.10 5.14 15.78", "H 4.21 2.86 15.51", "N 5.49 0.15 15.47", "O 5.11 3.14 15.23", "O 2.80 4.87 15.17", "Ga 6.35 1.65 14.43", "Ga 3.89 6.42 14.42", "H 2.39 4.35 14.41", "H 1.90 0.16 13.87", "H 2.42 9.33 13.81", "H 1.68 2.64 13.77", "H 3.96 1.56 13.74", "H 4.84 4.24 13.72", "H 7.82 3.50 13.72", "H 1.54 7.00 13.68", "H 5.57 8.13 13.53", "H -1.19 7.12 13.35", "H -2.00 8.41 13.29", "O 7.25 0.25 13.27", "O 1.91 3.41 13.22", "O 7.10 3.09 13.22", "O 4.74 7.75 13.20", "O -1.08 8.07 13.19", "O 4.78 1.59 13.19", "O 4.52 4.98 13.18", "O -3.65 9.03 13.16", "O 2.24 6.62 13.14", "Ga 1.79 0.05 11.43", "Ga 7.35 0.03 11.42", "Ga 1.82 3.21 11.42", "Ga -0.91 1.59 11.41", "Ga 7.35 3.12 11.37", "Ga 4.58 7.92 11.37", "Ga 4.57 4.77 11.36", "Ga 4.60 1.61 11.35", "Ga 1.88 6.34 11.35", "Ga -0.96 4.83 11.34", "N 3.67 9.52 10.77", "N 9.17 3.17 10.76", "N 0.92 1.63 10.75", "N 0.90 4.80 10.75", "N 1.00 7.95 10.74", "N 3.66 3.19 10.73", "N 6.42 1.57 10.72", "N 3.60 0.09 10.71", "N 6.40 4.67 10.71", "N 3.69 6.35 10.69", "N -4.62 8.03 10.67", "O -1.85 6.25 10.62", "Ga 3.67 9.53 8.81", "Ga 0.92 1.60 8.81", "Ga -1.83 3.18 8.80", "Ga -1.84 6.34 8.80", "Ga 0.91 4.77 8.80", "Ga 0.90 7.94 8.79", "Ga 3.67 3.18 8.79", "Ga 6.42 1.58 8.78", "Ga -1.84 9.52 8.78", "Ga 6.43 4.77 8.77", "Ga 3.68 6.36 8.76", "Ga -4.58 7.95 8.75", "N -0.91 1.58 8.15", "N -0.92 7.94 8.15", "N 4.58 1.59 8.14", "N 1.83 3.18 8.14", "N 1.83 9.52 8.14", "N 1.83 6.36 8.14", "N 7.34 3.17 8.14", "N -0.91 4.75 8.14", "N 4.59 7.95 8.14", "N 7.33 6.35 8.14", "N 4.59 4.76 8.14", "N 1.83 0.01 8.13"]}, "run_times": ["r²SCAN+rVV10 relaxation of the starting surface in our DFT code, with other functionals' single points (132 atoms): 542 s on 16 vCPUs (AMD EPYC).", "r²SCAN+rVV10 relaxations of a gas in our DFT code, with other functionals' single points, 3 runs (2 to 4 atoms): 56 to 291 s each on 8 vCPUs (AMD EPYC).", "relaxations with the treatment undone, on the learned potential PET-MAD-S (1.6): 20 s on 16 vCPUs (Intel Xeon 6975P-C).", "HSE06 single points in our DFT code, from r²SCAN+rVV10's states (132 atoms): 793 s on 32 vCPUs (AMD EPYC).", "basin hopping on the learned potentials PET-MAD-XS and PET-MAD-S (1.6), 6 runs (144 atoms): 3,063 to 12,809 s each on 16 vCPUs (AMD EPYC, Intel Xeon).", "random changes to structures, with no calculation, 2 runs: 9 to 11 s each on 4 vCPUs (AMD EPYC).", "relaxations with a learned potential, and not DFT, 5 runs (144 atoms): 3 to 49 s each on one shared H100.", "r²SCAN+rVV10 relaxations of a coverage's candidates in our DFT code, with other functionals' single points, 2 runs (144 atoms): 1,449 to 6,607 s each on 16 vCPUs (Intel Xeon, Intel Xeon 6975P-C).", "r²SCAN+rVV10 relaxations of the surfaces that products leave behind, in our DFT code, with other functionals' single points (140 atoms): 2,164 s on 16 vCPUs (Intel Xeon 6975P-C).", "HSE06 single points in our DFT code, from r²SCAN+rVV10's states (144 atoms): 94 s on one H100."]}